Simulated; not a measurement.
{"formula": "C14H14CuN4O8", "space_group": "P-1", "property": "surface energy and band edges", "of": {"face": "(0 1 -1)", "termination": "H, with H (out of CH) at 0.11 Å, C (out of CH) at 0.69 Å, O at 1.05 Å, H (out of CH) at 1.29 Å, CN at 1.52 Å, C (out of CH) at 1.80 Å and CH at 2.26 Å beneath it as cut"}, "method": {"name": "r²SCAN+rVV10 on a slab, with HSE06 for the band edges that are marked so", "program": "dft", "known_error": "Magnets with a gap are untested, and on ten faces of other crystals ionisation energies were on average 0.8 eV too low in r²SCAN and 0.4 eV off in HSE06, and up to 1.7 and 1.1 too low."}, "notes": ["The slab was started in the crystal's magnetic order, and no other was tried at the face.", "Layers, chains or molecules can stay where the learned potential left them, with forces under the limit, so the outer atoms' moves are unsure.", "The moments are sizes, for each element's outermost atoms, however deep those lie. Each is within a sphere whose radius is about 0.4 of its atom's shortest bond, so a change in that bond at the face changes the value by that alone.", "The cut isn't flat, but goes round some atoms.", "The cut breaks no bond between nearest neighbours.", "The slab's atoms weren't shaken in DFT, so any distortion that orders the orbitals at the face may have been missed. In our tests with a U on six faces whose ions have a choice of orbitals, shaking lowered two surface energies, by 12 and 23%.", "The slab is bare and stoichiometric. A learned potential (PET-OMat) chose its cut and starting positions, from which r²SCAN+rVV10 relaxed it, with its middle held. A reconstruction may have been missed.", "The remaining notes are on the crystal's structure and ground state.", "r²SCAN binds monovalent Cu in oxides too weakly against divalent Cu and the metal, by about 0.1 eV for each Cu atom in our test against measurement. So it makes Cu₂O unstable against CuO and Cu, though the real one is stable.", "Without a U, the gap in r²SCAN+rVV10 of a compound with moments on an open d shell can be several times too narrow.", "r²SCAN+rVV10 can choose the wrong magnetic order, or give one to a crystal that really has none."], "caution": "Some of these results are doubtful; see the notes after them.", "structure": {"cell": {"a": 7.119, "b": 7.544, "c": 8.437, "alpha": 111.13, "beta": 95.04, "gamma": 116.99}, "sites": [["Cu", "1a", 0, 0, 0], ["C", "2i", 0.1849, 0.8197, 0.7666], ["C", "2i", 0.2164, 0.4227, 0.0155], ["C", "2i", 0.3048, 0.7124, 0.4204], ["C", "2i", 0.3371, 0.7294, 0.7257], ["C", "2i", 0.3635, 0.6757, 0.1307], ["C", "2i", 0.3641, 0.2278, 0.5948], ["C", "2i", 0.379, 0.2211, 0.4337], ["O", "2i", 0.0568, 0.8036, 0.6467], ["O", "2i", 0.0992, 0.3519, 0.8645], ["O", "2i", 0.2035, 0.9032, 0.9333], ["O", "2i", 0.2333, 0.3069, 0.089], ["N", "2i", 0.4143, 0.7421, 0.5734], ["N", "2i", 0.4381, 0.7326, 0.3175], ["H", "2i", 0.1402, 0.6817, 0.3858], ["H", "2i", 0.2316, 0.2056, 0.6537], ["H", "2i", 0.2697, 0.752, 0.1141], ["H", "2i", 0.2466, 0.5554, 0.7018], ["H", "2i", 0.2617, 0.1972, 0.3269], ["H", "2i", 0.4834, 0.8209, 0.8402], ["H", "2i", 0.5082, 0.74, 0.0854]], "relaxed_in": "r²SCAN+rVV10", "starting_structure": "a measured one from the Crystallography Open Database", "slab": {"atoms": 123, "thickness_A": 18.8, "surface_cell": {"a": 7.12, "b": 8.58, "gamma": 110.1}}}, "values": {"surface_energy_J_per_m2": 0.28, "ionisation_energy_eV": 4.81, "electron_affinity_eV": 2.99, "ionisation_energy_hse06_eV": 5.95, "electron_affinity_hse06_eV": 1.87, "gap_at_face_eV": 1.81, "tensile_surface_stress_averaged_over_directions_N_per_m": 0.1, "outer_atoms_move_out_from_slab_middle_A": {"H": -0.27}, "moment_within_spheres_of_topmost_atoms_μB": {"Cu": 0.66}, "their_moment_within_spheres_in_the_crystal_μB": {"Cu": 0.66}}, "ground_state": {"method": "r²SCAN+rVV10", "program": "dft", "energy_above_hull_meV_per_atom": 216, "magnetic_order": "ferromagnetic", "kind_of_order_is_decided_in_this_method": false}, "notes_on_the_results": {"notes": ["Relaxing moves H atoms by up to 1.8 Å, so the values are of a face that has rearranged, and may no longer end as it was cut.", "The remaining notes are on the crystal's structure and ground state.", "The magnetic order is undecided, since the lowest states are too close to rank with confidence. The spins lie 7.1 Å or more apart and hardly couple, so they would be paramagnetic at all but the lowest temperatures.", "The gap depends on the order: in r²SCAN+rVV10 and on the same k-points, another state, with opposed spins and no net moment, has a gap that is 0.07 eV wider."]}, "run_times": {"this_property": ["The learned potential PET-OMat, first guess at the structure, which DFT may not use (41 atoms): 22 s on 4 vCPUs (Intel Xeon).", "The learned potential PET-OMat, screening and relaxations of candidate slabs, 4 runs: from 6.2 min (at most 96 atoms, 1 face) to 19 min (at most 200 atoms, 10 faces) on 16 vCPUs (AMD EPYC), summing to 43 min.", "r²SCAN+rVV10 relaxation in a fixed cell, 6 runs (spin-polarised, cell with vacuum): from 75 s (82 atoms, 6 k-points, 18 steps) to 20 min (246 atoms, 8 k-points, 10 steps) on 16 vCPUs, summing to 30 min.", "r²SCAN+rVV10 single point, 12 runs (spin-polarised): from 7 s (41 atoms, 36 k-points) to 5.1 min (246 atoms, 8 k-points, cell with vacuum) on 16 vCPUs, summing to 14 min.", "r²SCAN+rVV10 single point with band energies, 4 runs (spin-polarised): from 11 s (41 atoms, 3×3×3 k-mesh, bands at 1 k-point) to 5.5 min (246 atoms, 8 k-points, bands at 17 k-points, cell with vacuum) on 16 vCPUs, summing to 9.6 min.", "HSE06 single point with band energies (41 atoms, 3×3×3 k-mesh, bands at 4 k-points, spin-polarised): 43 s on 16 vCPUs (AMD EPYC).", "HSE06 single point, 3 runs (spin-polarised, cell with vacuum): from 91 s (82 atoms, 4 k-points) to 14 min (164 atoms, 6 k-points) on 16 vCPUs, summing to 19 min.", "Together these used 31 vCPU-hours.", "These runs were for 3 cuts of its faces together."]}}